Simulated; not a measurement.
{"material": "amorphous Hf₀.₅Y₀.₅O₁.₅N₀.₁₇ on 4H-SiC", "family": "amorphous insulators on GaN and silicon carbide", "design": {"channel": "4H-SiC", "host": "Y", "guest": "Hf", "share": 0.5, "nitrogen": 0.1}, "what": "one cell of amorphous Hf₀.₅Y₀.₅O₁.₅N₀.₁₇", "formula": "Hf18Y18N6O54", "method": "Quenched from the melt with the learned potential PET-MAD, which also gave the vibrations, and relaxed with its cell in r²SCAN (our DFT code). The gap with vibrations is from one snapshot, so its difference from the gap at rest is noisy. A gap is at Γ. It passes over one filled level for every 20 anions, and up to as many empty ones that are spread over fewer than ten atoms. The optical permittivity is from r²SCAN in VASP.", "check_against_measurements": {"summary": "Barriers for holes were compared with 18 photoemission values from three groups, mostly of simple oxides on GaN. A change of insulator within one group's values was 0.63 eV off, against 1.03 eV for predicting no change, but among the metal oxides alone it was hardly better than predicting no change. Barriers for electrons failed the same check (1.6 eV off, no better than no change), and oxynitrides, the interface's own dipole and the other properties are unchecked.", "properties": {"barrier for holes": {"bar": "missed, with an error in a change of 0.63 eV, where 0.5 was allowed and predicting no change gives 1.03", "least_change_taken_as_resolved": "0.65 eV"}}, "failed": {"barrier for electrons": "an error in a change of 1.63 eV, against a bar of 0.50 and 1.60 for predicting no change"}}, "known_limit": "Against 12 measured cases on GaN and SiC, ten of this method's conduction edges were within about 0.8 eV, as often high as low. MgO's was about 3 eV too low, and that of an oxide of Al and Ti 1.5 eV too high. So a change in the barrier for electrons between insulators was no better than predicting none.", "caveats": ["By our own rule, a cell is partly crystallised if its cations' strongest Bragg peak is over half a perfect crystal's. Glassy ones have 0.15 to 0.4 of it, and some lie between.", "The hybrid's gaps of these glasses can miss those of real films by about 2 eV either way. Silica's is 9.9 eV against a measured 8.9 (Afanas'ev and Stesmans, 2000), and MgO's barriers on GaN are 2.3 eV for holes and 0.1 for electrons, against a measured 1.2 and 2.8 (Supardan and colleagues, 2019)."], "quench_ps": 13.8, "partly_crystallised": false, "density_g_cm3": 7.284, "optical_permittivity_zz": 4.303, "gap_ev": {"r2scan": 3.925, "hse06": 4.752, "dielectric_dependent_pbe0": 5.346, "dielectric_dependent_pbe0_with_vibrations": 5.016}, "cations": {"Hf": {"anions_around": 6.056, "median_bond_angstrom": 2.104}, "Y": {"anions_around": 6.944, "median_bond_angstrom": 2.33}}, "largest_force_left_ev_angstrom": 0.231, "structure_from_learned_potential": {"lattice_angstrom": [[11.055, 0.0, 0.0], [0.0, 11.055, 0.0], [0.0, 0.0, 11.055]], "sites_fractional": [["Y", 0.1863, 0.3623, 0.8931], ["Hf", 0.7231, 0.0585, 0.9962], ["O", 0.8547, 0.0484, 0.1532], ["Hf", 0.5207, 0.976, 0.4017], ["O", 0.1631, 0.0759, 0.5031], ["N", 0.8221, 0.1995, 0.9133], ["O", 0.4199, 0.0012, 0.2408], ["Hf", 0.9485, 0.1006, 0.7983], ["O", 0.4203, 0.7968, 0.9303], ["Y", 0.7412, 0.5308, 0.6684], ["O", 0.6502, 0.9336, 0.1211], ["O", 0.0987, 0.2096, 0.7663], ["Hf", 0.7066, 0.2581, 0.7621], ["O", 0.7528, 0.3661, 0.1115], ["O", 0.6239, 0.3692, 0.632], ["O", 0.4017, 0.8286, 0.4042], ["O", 0.374, 0.8132, 0.6727], ["O", 0.0849, 0.0007, 0.8798], ["O", 0.5517, 0.297, 0.8674], ["O", 0.6505, 0.6035, 0.0208], ["Hf", 0.1122, 0.4043, 0.1818], ["O", 0.363, 0.5928, 0.4554], ["Y", 0.2406, 0.8871, 0.8163], ["O", 0.8552, 0.9657, 0.9217], ["Y", 0.5279, 0.9443, 0.7146], ["O", 0.6727, 0.076, 0.3567], ["Y", 0.7757, 0.0678, 0.5362], ["O", 0.6505, 0.1023, 0.6874], ["O", 0.2308, 0.2839, 0.2639], ["Y", 0.7596, 0.5816, 0.1823], ["Hf", 0.2797, 0.7552, 0.5314], ["Y", 0.0719, 0.6189, 0.727], ["Y", 0.8359, 0.8213, 0.7899], ["Y", 0.4473, 0.4286, 0.733], ["N", 0.4947, 0.2136, 0.1032], ["O", 0.1541, 0.6228, 0.5493], ["O", 0.0397, 0.3033, 0.038], ["Y", 0.2508, 0.8782, 0.249], ["O", 0.9779, 0.3084, 0.2801], ["O", 0.9418, 0.6845, 0.8792], ["O", 0.8726, 0.7632, 0.1358], ["Hf", 0.5531, 0.6682, 0.888], ["Hf", 0.3337, 0.1602, 0.1646], ["Y", 0.032, 0.9219, 0.5144], ["N", 0.8697, 0.2243, 0.6635], ["O", 0.3581, 0.0472, 0.7698], ["O", 0.8421, 0.6248, 0.3607], ["Hf", 0.4768, 0.9241, 0.0553], ["O", 0.8298, 0.7117, 0.6248], ["O", 0.0072, 0.4356, 0.834], ["O", 0.1223, 0.4954, 0.3426], ["O", 0.5665, 0.5864, 0.7344], ["O", 0.7537, 0.3584, 0.3937], ["Y", 0.4825, 0.6665, 0.3134], ["Y", 0.9334, 0.4644, 0.4106], ["Y", 0.5696, 0.4102, 0.4391], ["N", 0.5567, 0.0272, 0.9215], ["O", 0.652, 0.7774, 0.2987], ["O", 0.9029, 0.9738, 0.6699], ["O", 0.3819, 0.7462, 0.1568], ["O", 0.9319, 0.1094, 0.4083], ["Hf", 0.0117, 0.3374, 0.6686], ["Y", 0.04, 0.0059, 0.0664], ["Hf", 0.4217, 0.166, 0.9107], ["Hf", 0.0919, 0.1781, 0.3699], ["O", 0.1804, 0.7027, 0.8888], ["O", 0.6355, 0.893, 0.5317], ["O", 0.8564, 0.879, 0.4061], ["O", 0.3369, 0.277, 0.7859], ["O", 0.1134, 0.8245, 0.1044], ["N", 0.4162, 0.5289, 0.9308], ["O", 0.1064, 0.3158, 0.5071], ["O", 0.9351, 0.4926, 0.6048], ["O", 0.5591, 0.4948, 0.2473], ["O", 0.4427, 0.0708, 0.5222], ["Hf", 0.8809, 0.3763, 0.9719], ["Hf", 0.7412, 0.7396, 0.4691], ["Hf", 0.3056, 0.6467, 0.0109], ["Y", 0.7954, 0.2207, 0.264], ["O", 0.38, 0.356, 0.5364], ["O", 0.6473, 0.8082, 0.8139], ["O", 0.3202, 0.0116, 0.0321], ["O", 0.9339, 0.5214, 0.1024], ["N", 0.1712, 0.5398, 0.0721], ["O", 0.6293, 0.5942, 0.4873], ["Hf", 0.0246, 0.6736, 0.0383], ["Hf", 0.2304, 0.4681, 0.4968], ["O", 0.2722, 0.2332, 0.0107], ["Hf", 0.7906, 0.8887, 0.2325], ["O", 0.1504, 0.0591, 0.2311], ["Y", 0.5569, 0.4, 0.0557], ["Y", 0.2984, 0.1716, 0.6181], ["O", 0.1614, 0.8268, 0.4082], ["O", 0.1989, 0.4534, 0.6922], ["O", 0.7659, 0.4279, 0.835], ["O", 0.1294, 0.8237, 0.6602]]}, "structure_after_r2scan": {"lattice_angstrom": [[10.767, 0.012, -0.29], [0.012, 10.967, -0.104], [-0.29, -0.104, 11.131]], "sites_fractional": [["Y", 0.2128, 0.4056, 0.9182], ["Hf", 0.7293, 0.0047, 0.9661], ["O", 0.839, 0.0344, 0.1347], ["Hf", 0.5392, 0.9574, 0.4051], ["O", 0.1969, 0.0708, 0.4586], ["N", 0.8436, 0.1792, 0.93], ["O", 0.4273, 0.0101, 0.2476], ["Hf", 0.9532, 0.0868, 0.7805], ["O", 0.4063, 0.8211, 0.9388], ["Y", 0.7396, 0.5041, 0.6685], ["O", 0.6505, 0.8843, 0.0931], ["O", 0.1015, 0.1556, 0.685], ["Hf", 0.7034, 0.2457, 0.7944], ["O", 0.7428, 0.3698, 0.101], ["O", 0.6161, 0.3413, 0.6442], ["O", 0.3983, 0.8359, 0.4155], ["O", 0.3824, 0.7998, 0.6831], ["O", 0.1112, 0.0361, 0.8799], ["O", 0.5404, 0.3024, 0.8754], ["O", 0.63, 0.5992, 0.0117], ["Hf", 0.1011, 0.426, 0.1853], ["O", 0.3518, 0.5928, 0.4519], ["Y", 0.2387, 0.8943, 0.8116], ["O", 0.8938, 0.9415, 0.8962], ["Y", 0.5297, 0.9401, 0.695], ["O", 0.6907, 0.0363, 0.3343], ["Y", 0.7769, 0.1227, 0.5275], ["O", 0.6892, 0.0608, 0.7619], ["O", 0.2307, 0.3022, 0.2732], ["Y", 0.759, 0.5797, 0.1644], ["Hf", 0.2722, 0.7566, 0.5338], ["Y", 0.0495, 0.6175, 0.7193], ["Y", 0.8151, 0.8247, 0.7542], ["Y", 0.4432, 0.4243, 0.729], ["N", 0.5217, 0.2643, 0.2394], ["O", 0.1479, 0.6272, 0.5565], ["O", 0.0773, 0.3065, 0.0399], ["Y", 0.2406, 0.8968, 0.2595], ["O", 0.9603, 0.3006, 0.2589], ["O", 0.9176, 0.6817, 0.8663], ["O", 0.8696, 0.7557, 0.1348], ["Hf", 0.5377, 0.6796, 0.8847], ["Hf", 0.3579, 0.1931, 0.1907], ["Y", 0.0313, 0.9365, 0.5016], ["N", 0.8636, 0.233, 0.6812], ["O", 0.371, 0.0483, 0.7622], ["O", 0.8282, 0.5931, 0.3502], ["Hf", 0.4714, 0.9383, 0.0756], ["O", 0.8476, 0.6864, 0.6198], ["O", 0.0203, 0.4175, 0.8377], ["O", 0.0966, 0.5003, 0.3504], ["O", 0.5743, 0.5849, 0.7427], ["O", 0.7424, 0.2974, 0.412], ["Y", 0.472, 0.6666, 0.3186], ["Y", 0.9132, 0.429, 0.4097], ["Y", 0.5528, 0.3841, 0.4155], ["N", 0.5582, 0.0784, 0.9848], ["O", 0.6379, 0.789, 0.3137], ["O", 0.8946, 0.9748, 0.6438], ["O", 0.3775, 0.7678, 0.165], ["O", 0.9391, 0.1041, 0.4164], ["Hf", 0.03, 0.3264, 0.6726], ["Y", 0.0359, 0.0332, 0.0513], ["Hf", 0.4043, 0.1655, 0.9082], ["Hf", 0.0898, 0.184, 0.3532], ["O", 0.1602, 0.7147, 0.8836], ["O", 0.6494, 0.8696, 0.5458], ["O", 0.8719, 0.8458, 0.3939], ["O", 0.3136, 0.2814, 0.7892], ["O", 0.1133, 0.8398, 0.0923], ["N", 0.3895, 0.5502, 0.9209], ["O", 0.0997, 0.3133, 0.4967], ["O", 0.9322, 0.4698, 0.601], ["O", 0.5637, 0.5154, 0.2402], ["O", 0.4945, 0.0715, 0.534], ["Hf", 0.8941, 0.3596, 0.9759], ["Hf", 0.7525, 0.7179, 0.4624], ["Hf", 0.2921, 0.6764, 0.0147], ["Y", 0.7377, 0.2116, 0.2278], ["O", 0.3728, 0.3524, 0.5358], ["O", 0.6427, 0.8378, 0.8454], ["O", 0.3248, 0.0585, 0.0375], ["O", 0.9389, 0.5177, 0.0927], ["N", 0.1732, 0.5585, 0.0811], ["O", 0.6342, 0.5729, 0.4889], ["Hf", 0.0082, 0.6892, 0.0283], ["Hf", 0.2185, 0.4703, 0.4963], ["O", 0.3529, 0.297, 0.0391], ["Hf", 0.7847, 0.8899, 0.2357], ["O", 0.1476, 0.0742, 0.2172], ["Y", 0.5343, 0.4115, 0.0638], ["Y", 0.2972, 0.168, 0.607], ["O", 0.1529, 0.8199, 0.4016], ["O", 0.1917, 0.4534, 0.687], ["O", 0.7724, 0.4147, 0.8466], ["O", 0.1374, 0.843, 0.648]]}, "run_times": ["r²SCAN and HSE06 on the channel's crystal in our DFT code (8 atoms): 8 s on 16 vCPUs (Intel Xeon).", "melt, quench and vibrations of the glass with PET-MAD, 6 runs (96 atoms): 2,187 to 2,296 s each on 4 vCPUs (AMD EPYC).", "r²SCAN relaxation of the glass in our DFT code, 6 runs (96 atoms): 299 to 790 s each on 16 vCPUs (AMD EPYC).", "levels of the glass in our DFT code, once with HSE06 and twice with dielectric-dependent PBE0, 6 runs (96 atoms): 404 to 632 s each on 16 vCPUs (AMD EPYC, Intel Xeon).", "melt and quench of the insulator on the channel with PET-MAD, 10 runs (270 atoms): 1,047 to 4,029 s each on 16 vCPUs (AMD EPYC).", "r²SCAN relaxation of the stack in our DFT code, 10 runs (366 atoms): 228 to 447 s each on 16 vCPUs (AMD EPYC, Intel Xeon)."]}